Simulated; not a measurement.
{"formula": "RbLiZn2O3", "space_group": "P4_2/mnm", "property": "large polarons", "method": {"name": "r²SCAN, by Fröhlich's model and Feynman's solution of it, from the band masses, the Born charges and the vibrations at Γ", "program": "dft", "known_error": "In our tests on six simple semiconductors and halides, the electrons' coupling lay within 20% of the value that follows from measurements in five (listed by Devreese, arXiv:cond-mat/0004497) and was half of it in CuCl (whose measured phonon we took from memory), and holes, edges of d or f bands and compounds of Pb, Bi or Po weren't tested."}, "notes": ["Masses are in electron masses, at the polar phonons' energy from each band edge, and α is the Fröhlich coupling. The model leaves out short-range forces, which can trap a carrier whatever its α.", "The remaining notes are on the crystal's structure and ground state.", "The gap in r²SCAN is typically 20 to 30% too narrow, by our tests."], "caution": "Some of these results are doubtful; see the notes after them.", "values": {"electron_frohlich_coupling": 1.73, "electron_polaron_binding_meV": 93, "electron_polaron_mass_m_e": 0.47, "hole_frohlich_coupling": 5.04, "hole_polaron_binding_meV": 285, "hole_polaron_mass_m_e": null, "mean_longitudinal_polar_phonon_meV": 53}, "structure": {"cell": {"a": 10.308, "c": 3.419}, "sites": [["Rb", "4f", 0.1095, 0.1095, 0], ["Li", "4g", 0.2015, 0.7985, 0], ["Zn", "8i", 0.1718, 0.4271, 0], ["O", "4f", 0.3583, 0.3583, 0], ["O", "8i", 0.1545, 0.6143, 0]], "relaxed_in": "r²SCAN", "starting_structure": "a measured one from the Crystallography Open Database"}, "ground_state": {"method": "r²SCAN", "program": "dft", "energy_above_hull_meV_per_atom": 0, "magnetic_order": "none"}, "notes_on_the_results": {"notes": ["ε∞ is 3.54 and ε₀ is 9.54, and 1/ε∞ − 1/ε₀, as a mean over directions, is 0.177. The longitudinal polar modes that screen most lie between 25 and 78 meV. One mean stands for them only roughly.", "Electrons, at Γ: the conductivity mass is 0.34, and α uses ⟨√m⟩² = 0.34. Summed over the polar modes, α is 1.73, and with a mean phonon of 53 meV the length √(ħ/2mω) is 14.6 Å. The polaron is bound by 93.0 meV, and its mass is 0.47.", "Holes, at Γ: the conductivity mass is 3.2, and α uses ⟨√m⟩² = 2.9, over 2 bands. Summed over the polar modes, α is 5.04, and with a mean phonon of 53 meV the length √(ħ/2mω) is 5.0 Å. The polaron is bound by 285 meV, and its mass is 23. With the band's anisotropy, the coupling is taken to add to the polaron's mass as α = 6.10 would in a round band. The bands' mixing, which is left out, would make the polaron heavier. By direction and band, the masses run from about 0.61 to 6.0 or more, so one mass stands for them only roughly. The polaron's mass counts as no value, since at so strong a coupling it rises steeply with any error in α, and the carrier may trap itself."]}, "run_times": {"this_property": ["r²SCAN DFPT Γ-point phonons, permittivity and Born charges with their ground state (28 atoms, 40 k-points, further k-points of its own for the field's response): 71 s on 16 vCPUs (AMD EPYC).", "r²SCAN single point with band energies (28 atoms, 32 k-points, bands at 49 k-points): 12 s on 16 vCPUs (AMD EPYC).", "Together these used 22 vCPU-minutes."]}}